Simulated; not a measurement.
{"formula": "Ag4Se2F", "space_group": "Cmcm", "property": "electric field gradients and quadrupole couplings", "method": {"name": "r²SCAN", "program": "dft", "known_error": "In our tests on 74 crystals, 83 quadrupole couplings of various elements lay typically 10% from the measured ones, and within 25% four times in five, though small ones can be far off."}, "notes": ["The gradients are for atoms at rest. Vzz is the tensor's principal value of largest size. A site's number counts its element's sites in the structure's order."], "caution": "Some of these results are doubtful; see the notes after them.", "values": {"sites": {"Ag1": {"Vzz_1e21_V_per_m2": 6.7, "asymmetry": 0.15, "Vzz_axis": "at 89° to its shortest bond (to Se)"}, "Ag2": {"Vzz_1e21_V_per_m2": -9.98, "asymmetry": 0.69, "Vzz_axis": "along c (towards a neighbouring Se)"}, "Ag3": {"Vzz_1e21_V_per_m2": -4.85, "asymmetry": 0.79, "Vzz_axis": "at 72° to its shortest bond (to F)"}, "Se": {"Vzz_1e21_V_per_m2": -13.9, "asymmetry": 0.47}, "F": {"Vzz_1e21_V_per_m2": 3.17, "asymmetry": 0.12}}}, "structure": {"cell": {"a": 3.723, "b": 8.837, "c": 16.281}, "sites": [["Ag", "4a", 0, 0, 0], ["Ag", "4c", 0, 0.3906, 0.25], ["Ag", "8f", 0, 0.3336, 0.6467], ["Se", "8f", 0, 0.3728, 0.0916], ["F", "4c", 0, 0.1013, 0.25]], "relaxed_in": "r²SCAN", "starting_structure": "a calculated one from the Alexandria database"}, "ground_state": {"method": "r²SCAN", "program": "dft", "energy_above_hull_meV_per_atom": 35, "magnetic_order": "none"}, "notes_on_the_results": {"notes": ["By Löwdin's projections, Ag1's d orbitals hold 9.78 electrons, and dxy + dx²−y² − (dxz + dyz)/2 − dz² is −0.14, with z along the axis of Vzz; Ag2's d orbitals hold 9.85 electrons, and dxy + dx²−y² − (dxz + dyz)/2 − dz² is +0.08, with z along the axis of Vzz; Ag3's d orbitals hold 9.89 electrons, and dxy + dx²−y² − (dxz + dyz)/2 − dz² is +0.03, with z along the axis of Vzz. These counts move charge from anions to cations, so they compare only between sites with like neighbours, and to about 0.03 electron. A positive imbalance makes Vzz more positive, but uneven p orbitals, which aren't counted, often outweigh it.", "At Se and F, a coarser mesh of k-points may change the gradient by up to a quarter, or by 0.04 × 10²¹ V/m² where it is small."]}, "run_times": {"this_property": ["r²SCAN single point with electric field gradients, 2 runs (14 atoms): 14 s (320 k-points) and 27 s (864 k-points) on 16 vCPUs (Intel Xeon).", "r²SCAN single point (14 atoms, 320 k-points): 21 s on 16 vCPUs (Intel Xeon).", "Together these used 17 vCPU-minutes."]}}